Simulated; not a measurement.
{"formula": "CaPd7Sb2", "space_group": "I4/mmm", "property": "relaxed structure and formation energy", "method": {"name": "r²SCAN", "program": "dft", "known_error": "On compounds other than oxides and halides in our tests, it missed measured formation enthalpies by 0.06 eV per atom and volumes by 1.6% on average. Its competing phases and elements may have used any of our builds. Put on one zero, their energies agreed within 0.13 meV per atom in nine of ten, but about one magnetic run in fifty ended in another state."}, "notes": ["A learned potential took the relaxation's first steps, and DFT finished it. No distortion of lower symmetry was looked for, except any that an order of spins or orbitals brings, so the crystal may be unstable against one.", "The values with spin–orbit coupling rest on a further run, with no atom moved. All the others leave it out.", "The hull is built from a list of measured and predicted phases of these elements, in the same method. Most of those were relaxed by a learned potential and then loosely by DFT, which in a few left the potential's cell as it was.", "In our tests the cohesive energies of 22 transition metals missed by 0.4 eV per atom on average, and a compound carries its elements' errors in proportion.", "The states at the Fermi level are averaged over about 0.1 eV.", "A label such as Pd1 counts that element's sites, in the structure's order.", "The formation energy is relative to fcc Ca, fcc Pd (ferromagnetic in r²SCAN, unlike the real metal; the moments lower that metal by about 10 meV per Pd atom) and rhombohedral Sb.", "Our list of phases has no other structure of this formula, so none was compared."], "structure": {"cell": {"a": 4.088, "c": 22.022}, "sites": [["Ca", "2a", 0, 0, 0], ["Pd", "2b", 0, 0, 0.5], ["Pd", "4d", 0, 0.5, 0.25], ["Pd", "8g", 0, 0.5, 0.0952], ["Sb", "4e", 0, 0, 0.3301]], "relaxed_in": "r²SCAN", "before_relaxation": {"source": "a calculated one from the Alexandria database", "space_group": "I4/mmm", "cell": {"a": 4.118, "c": 22.242}, "sites": [["Ca", "2a", 0, 0, 0], ["Pd", "2b", 0, 0, 0.5], ["Pd", "4d", 0, 0.5, 0.25], ["Pd", "8g", 0, 0.5, 0.0956], ["Sb", "4e", 0, 0, 0.3298]]}}, "values": {"formation_energy_eV_per_atom": -0.482, "energy_above_hull_meV_per_atom": 79, "cohesive_energy_eV_per_atom": 4.07, "band_gap_eV": 0.0, "states_at_fermi_level_per_eV_per_atom": 0.34, "unenhanced_sommerfeld_coefficient_mJ_per_K2_per_mol_of_atoms": 0.8, "density_g_per_cm3": 9.28, "volume_Å3_per_atom": 18.41, "magnetic_order": "none", "formation_energy_with_spin_orbit_eV_per_atom": -0.474, "band_gap_with_spin_orbit_eV": 0.0, "states_at_fermi_level_with_spin_orbit_per_eV_per_atom": 0.34, "dimensions_of_bonding": 3, "is_polar": false, "nearest_neighbours_Å": {"Pd–Sb": 2.62, "Ca–Pd": 2.89}, "neighbours": {"Ca": "12 Pd (4 at 2.89 and 8 at 2.93 Å) [cuboctahedron]", "Pd1": "4 Ca at 2.89 Å and 8 Pd at 2.93 Å [cuboctahedron]", "Pd2": "4 Sb at 2.70 Å and 6 Pd (4 at 2.89 and 2 at 3.41 Å)", "Pd3": "2 Sb at 2.62 Å (102° apart), 7 Pd (4 at 2.89, 2 at 2.93 and 1 at 3.41 Å) and 2 Ca at 2.93 Å", "Sb": "8 Pd (4 at 2.62 and 4 at 2.70 Å) [cube]"}, "lowest_mixture_of_other_formulas": [{"formula": "Ca2Pd9Sb3", "space_group": "Cmcm", "share_of_atoms": 0.7, "formation_energy_eV_per_atom": -0.666, "structure_is_by_analogy": true}, {"formula": "Pd5Sb", "space_group": "C2/m", "share_of_atoms": 0.3, "formation_energy_eV_per_atom": -0.315, "structure_is_by_analogy": true}], "energy_above_that_mixture_meV_per_atom": 79}, "notes_on_the_results": {"notes": ["No lower state came from starting with parallel spins."]}, "run_times": {"relaxation_and_ground_state": ["The learned potential PET-MAD, first guess at the structure, which DFT may not use (10 atoms): 14 s on 4 vCPUs (AMD EPYC).", "r²SCAN single point, 5 runs (10 atoms): from 13 s (243 k-points, light settings) to 32 s (576 k-points) on 4 vCPUs (Intel Xeon), summing to 1.9 min.", "r²SCAN relaxation, 2 runs (10 atoms): 7 s (243 k-points, 5 steps) and 18 s (576 k-points, 4 steps) on 16 vCPUs.", "r²SCAN single point with band energies (10 atoms, 256 k-points, bands at 119 k-points): 8 s on 16 vCPUs (AMD EPYC).", "r²SCAN single point with density of states (10 atoms, 147 k-points, 1,176-point k-mesh for the density of states): 25 s on 4 vCPUs (Intel Xeon).", "r²SCAN+SOC single point with density of states (10 atoms, 147 k-points, 1,176-point k-mesh for the density of states): 33 s on 16 vCPUs (Intel Xeon).", "Together these used 28 vCPU-minutes."]}}